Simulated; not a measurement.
{"formula": "Pb6S5", "space_group": "C2/m", "property": "Seebeck coefficient against doping and temperature", "of": {"carriers": "holes"}, "method": {"name": "Boltzmann equation at a constant relaxation time, on HSE06's bands with spin–orbit coupling, as our own script fitted them to its levels and r²SCAN's", "program": "The DFT code and BoltzTraP2 26.3.1", "known_error": "In our tests on five undoped semimetals at 300 K, it had the wrong sign in two, and missed the measured coefficients by 8 to 79 μV/K, while it gave another, Fe₂VAl, a false gap of about 1 eV. In later tests with the DFT code on ScAs and WSi₂, whose bands overlap by over 1 eV, it had the right signs, and missed their small coefficients by up to 7 μV/K. Our only test on a doped crystal whose bands overlap by over 0.1 eV in r²SCAN was Cu₃SbSe₄, which is really a semiconductor, and there it missed measured coefficients by up to 370 μV/K."}, "notes": ["BoltzTraP2 interpolated the bands from 837 k-points that symmetry leaves distinct, and misses further points near the edges by about 5 meV.", "Each mass is that of one parabolic band with as many holes and the same conductivity or Seebeck coefficient. Those are of the holes alone, and count the undoped crystal's own among them.", "The values without an axis are for grains of all orientations side by side. In so low a symmetry the axes are the conductivity's principal ones, which are found anew at each doping and temperature.", "While one sign of carrier conducts, the coefficient depends on how the relaxation time changes with energy, and not on its length. The second set of values has scattering in proportion to the density of states, which in doped crystals missed measurements by more, nearly always falling short, and sometimes had the wrong sign. Among undoped semimetals it had the measured sign in CoSi, NbP, NbAs, TaAs and ScAs, but on r²SCAN's bands not in Fe₂VAl.", "Doping only moves the Fermi level in the static crystal's bands, which is crude at 10²¹ per cm³. Phonon drag and polarons are left out, and whether the crystal can be so doped or so heated isn't calculated."], "caution": "Some of these results are doubtful; see the notes after them.", "structure": {"cell": {"a": 7.131, "b": 12.358, "c": 7.203, "beta": 109.28}, "sites": [["Pb", "4i", 0.2595, 0, 0.748], ["Pb", "8j", 0.2384, 0.3404, 0.7402], ["S", "2a", 0, 0, 0], ["S", "4g", 0, 0.3262, 0], ["S", "4h", 0, 0.1658, 0.5]], "relaxed_in": "r²SCAN+rVV10", "starting_structure": "a calculated one from the Alexandria database"}, "values": {"net_doping_per_cm3": [1e+18, 1e+19, 1e+20, 1e+21], "seebeck_coefficient_microvolt_per_K": {"300 K": [-13, -11, 10, 27], "600 K": [-14, -12, 9, 46], "900 K": [-8, -7, 6, 51]}, "seebeck_coefficient_with_scattering_by_density_of_states_microvolt_per_K": {"300 K": [15, 14, 6, 6], "600 K": [18, 18, 16, 11], "900 K": [22, 22, 21, 14]}, "seebeck_coefficient_by_axis_microvolt_per_K": {"best conducting": {"300 K": [30, 34, 50, 28], "600 K": [73, 75, 87, 51], "900 K": [93, 94, 99, 65]}, "second": {"300 K": [-30, -32, -28, 21], "600 K": [-64, -65, -58, 27], "900 K": [-76, -76, -72, 11]}, "third": {"300 K": [-72, -71, -55, 29], "600 K": [-119, -118, -108, 38], "900 K": [-127, -127, -122, 8]}}, "conductivity_over_relaxation_time_1e18_per_ohm_m_s": {"300 K": [30, 30, 30, 82], "600 K": [38, 38, 38, 78], "900 K": [48, 48, 49, 75]}, "conductivity_over_relaxation_time_by_axis_1e18_per_ohm_m_s": {"best conducting": {"300 K": [40, 40, 49, 190], "600 K": [52, 53, 60, 180], "900 K": [68, 69, 75, 170]}, "second": {"300 K": [30, 30, 26, 39], "600 K": [37, 36, 33, 37], "900 K": [44, 44, 41, 37]}, "third": {"300 K": [20, 20, 15, 19], "600 K": [26, 26, 21, 19], "900 K": [33, 33, 29, 21]}}, "undoped_seebeck_coefficient_microvolt_per_K": {"300 K": -13, "600 K": -15, "900 K": -9}, "undoped_seebeck_coefficient_with_scattering_by_density_of_states_microvolt_per_K": {"300 K": 15, "600 K": 18, "900 K": 22}, "undoped_seebeck_coefficient_by_axis_microvolt_per_K": {"best conducting": {"300 K": 30, "600 K": 73, "900 K": 93}, "second": {"300 K": -30, "600 K": -64, "900 K": -76}, "third": {"300 K": -72, "600 K": -119, "900 K": -127}}, "undoped_conductivity_over_relaxation_time_1e18_per_ohm_m_s": {"300 K": 30, "600 K": 38, "900 K": 48}, "undoped_conductivity_over_relaxation_time_by_axis_1e18_per_ohm_m_s": {"best conducting": {"300 K": 40, "600 K": 52, "900 K": 68}, "second": {"300 K": 31, "600 K": 37, "900 K": 44}, "third": {"300 K": 20, "600 K": 26, "900 K": 33}}, "undoped_carriers_of_each_sign_per_cm3": {"300 K": 1.3e+20, "600 K": 1.8e+20, "900 K": 2.8e+20}, "fermi_level_below_the_valence_band_top_eV": {"300 K": [0.39, 0.4, 0.43, 0.64], "600 K": [0.41, 0.41, 0.43, 0.63], "900 K": [0.42, 0.42, 0.44, 0.62]}, "conductivity_mass_in_electron_masses": {"300 K": [0.21, 0.21, 0.22, 0.34], "600 K": [0.24, 0.24, 0.25, 0.37], "900 K": [0.28, 0.28, 0.29, 0.4]}, "seebeck_mass_in_electron_masses": {"300 K": [0.45, 0.45, 0.56, 0.9], "600 K": [0.61, 0.61, 0.68, 0.84], "900 K": [0.7, 0.7, 0.73, 0.76]}, "highest_power_factor_over_relaxation_time_1e10_W_per_m_K2_s": {"300 K": 8.5, "600 K": 19, "900 K": 20}, "doping_at_that_power_factor_per_cm3": {"300 K": 5e+20, "600 K": 7e+20, "900 K": 9e+20}, "seebeck_coefficient_at_that_power_factor_microvolt_per_K": {"300 K": 40, "600 K": 55, "900 K": 53}, "overlap_of_these_bands_eV": 0.55}, "ground_state": {"method": "r²SCAN+rVV10", "program": "dft", "energy_above_hull_meV_per_atom": 100, "magnetic_order": "none"}, "notes_on_the_results": {"notes": ["The bands are r²SCAN's, corrected by a fit to HSE06's own levels at 50 k-points. Near the edges the fit misses a point that is left out of it by about 8 meV, on average.", "The bands have an overlap of 0.55 eV, against an overlap of 0.51 eV in r²SCAN with spin–orbit coupling. A narrow gap or an overlap can change much with the method, and these results with it. HSE06 was made self-consistent on a thin k-mesh, which can widen a narrow gap by about 0.05 eV.", "Within 0.3 eV of their top, the valence bands have maxima at the zone-boundary point k = (0, 0, 0.5) (one valley) and at a point near k = (0.47, 0, 0) (2 valleys, 0.29 eV lower). Here k is in the reciprocal axes of the conventional cell. Valleys with a barrier of under 15 meV between them count as one.", "If the real crystal has a gap, even HSE06 may leave it too narrow or closed, since the structure was relaxed without one, which can move the bonds that set it.", "The undoped crystal's own electrons and holes change the coefficient by 10 μV/K or more up to 10²⁰ per cm³ at 300 K, up to 10²⁰ at 600 K and up to 10²¹ at 900 K, and the second set's often at heavier doping and lower temperature too. Those values, of which some even have their sign reversed, hang on the overlap, and on giving electrons and holes the same relaxation time.", "The undoped values hang on the overlap, and the coefficient above all on the assumption that electrons and holes have the same relaxation time. At 300, 600 and 900 K the two sets disagree even in its sign, so the bands alone don't settle it.", "The highest power factor is sought among the dopings of 10¹⁷ to 10²¹ per cm³ that give the coefficient the carriers' own sign, and leave the Fermi level within 0.5 eV of the overlap. At 300, 600 and 900 K its coefficient is under 100 μV/K in size, so the carriers' own conduction of heat would leave a poor thermoelectric.", "The remaining notes are on the crystal's structure and ground state.", "Spin–orbit coupling takes the ground state's density of states at the Fermi level from 0.05 to 0.11 per eV per atom."]}, "run_times": {"this_property": ["r²SCAN single point, 2 runs (11 atoms): 7 s (36 k-points) and 37 s (288 k-points) on 4 vCPUs (Intel Xeon).", "r²SCAN single point (11 atoms, 135 k-points): 2 s on one H100 GPU.", "r²SCAN single point with band energies (11 atoms, 180 k-points, bands at 241 k-points): 3 s on one H100 GPU.", "r²SCAN single point with band energies, 2 runs (11 atoms, 180 k-points): 19 s (bands at 30 k-points) and 20 s (bands at 27 k-points) on 4 vCPUs (Intel Xeon 6975P-C).", "r²SCAN+SOC single point with band energies, 13 runs (11 atoms, 192 k-points): from 22 s (bands at 8 k-points) to 54 s (bands at 89 k-points) on 16 vCPUs, summing to 8.8 min.", "Gaussian-process model of a hybrid's correction to the bands, 4 runs: 2 s each on 4 vCPUs (Intel Xeon), summing to 8 s.", "HSE06+SOC single point with band energies, 3 runs (11 atoms, 18 k-points, light settings): from 98 s (bands at 12 k-points) to 2.1 min (bands at 18 k-points) on 16 vCPUs (AMD EPYC), summing to 5.3 min.", "BoltzTraP2, band interpolation and Boltzmann transport (11 atoms, 6 bands, 837 irreducible k-points): 28 s on 4 vCPUs (Intel Xeon).", "BoltzTraP2, band interpolation and search for valleys (11 atoms, 6 bands, 837 irreducible k-points): 24 s on 4 vCPUs (Intel Xeon).", "Together these used 3.9 vCPU-hours and 5 s of an H100."]}}